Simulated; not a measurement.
{"formula": "Ba3Sn2O7", "space_group": "I4/mmm", "property": "point defect", "of": {"defect": "interstitial Ba"}, "method": {"name": "r²SCAN supercell at one k-point, searched from several starting structures in PBEsol, relaxed in VASP, given its energies by single points in our DFT code, corrected for its size, and set against HSE06's band edges", "program": "VASP 6.6.1 for the supercells' structures, with our DFT code for their energies, our DFT code for the band edges and the permittivity, and pydefect 0.10.1 for the correction", "known_error": "This sort of defect wasn't checked systematically, but donors' levels deeper than 0.1 eV were 0.4 eV from measured ones on average, and anion vacancies' 0.6 eV; formation energies were 0.5 eV off for Schottky and Frenkel pairs, nearly all in halides, and a like calculation of neutral oxygen vacancies was 0.8 eV off. All those tests but the oxygen vacancies' had VASP's energies for the supercells, and not our DFT code's. The cells weren't relaxed again in our DFT code, which would usually change the energies only slightly."}, "notes": ["Charges from +2 to 0 were calculated, in a supercell of 108 atoms whose images lie 12.4 Å apart. There, at one mean-value k-point, away from Γ, VASP relaxed six defect structures with PBEsol, and then, with r²SCAN, the best at each charge that the defect held. A relaxation stops, often at its first step in the second functional, once it is predicted to gain under 4 meV more in the first or 8 meV in the second, and that gain is counted. One that runs out of steps may have up to 50 meV left. The size correction (after Kumagai and Oba) uses a static permittivity of 14.0 to 18.8 by axis.", "Only its likeliest places were calculated, so a lower one may have been missed. Only the nearest neighbours are listed, so longer bonds may be left out. HSE06 often makes so wide a gap too narrow, by a few tenths of an eV or, in the widest, by over 2 eV, so levels may lie further from one edge or both than is given, and one just inside the true gap may be missed. The edges' error also passes into the formation energies of charged states, and of those with a shallow or localised carrier.", "The remaining notes are on the crystal's structure and ground state.", "The gap in r²SCAN is typically 20 to 30% too narrow, by our tests."], "caution": "Some of these results are doubtful; see the notes after them.", "values": {"host_band_gap_eV": 3.54, "stable_charges": [2, 1, 0], "further_charges_may_be_stable": true, "transition_levels": [{"charges": "+2/+1", "above_valence_band_eV": 3.47, "below_conduction_band_eV": 0.07, "kind": "shallow donor"}, {"charges": "+1/0", "above_valence_band_eV": 3.52, "below_conduction_band_eV": 0.02, "kind": "shallow donor"}], "formation_energy_with_fermi_level_at_valence_band_top_eV": {"+2": -0.57, "+1": 2.9, "0": 6.42}, "formation_energy_with_fermi_level_in_mid_gap_eV": 2.97, "growth_for_these_energies": {"favours_the_defect": "most", "chemical_potentials_from_elements_at_0_K_eV": {"Ba": -2.74}, "in_equilibrium_with": ["elemental Sn", "solid Ba₂SnO₄ from the Materials Project"]}, "opposite_growth": {"chemical_potentials_from_elements_at_0_K_eV": {"Ba": -4.89}, "in_equilibrium_with": ["O₂ gas at 1000 K and 1 bar", "solid Ba₄Sn₃O₁₀ (structure by analogy)"], "adds_to_formation_energy_eV": 2.15}}, "structure": {"cell": {"a": 4.148, "c": 21.564}, "sites": [["Ba", "2a", 0, 0, 0], ["Ba", "4e", 0, 0, 0.1853], ["Sn", "4e", 0, 0, 0.4038], ["O", "2b", 0, 0, 0.5], ["O", "4e", 0, 0, 0.3084], ["O", "8g", 0, 0.5, 0.0952]], "relaxed_in": "r²SCAN", "starting_structure": "a calculated one from the Open Quantum Materials Database"}, "ground_state": {"method": "r²SCAN", "program": "our DFT code", "energy_above_hull_meV_per_atom": 0, "magnetic_order": "none"}, "notes_on_the_results": {"notes": ["Aligned by the mean electrostatic potential, HSE06's valence-band top lies 0.83 eV below r²SCAN's, and its conduction-band bottom 0.12 eV above r²SCAN's, whose gap is 2.59 eV with the supercell's settings. These values leave out spin–orbit coupling, which hardly changes the ground state's gap. Unless it is said below, a deep level stays put while those edges move, so its depth changes by that edge's shift.", "The formation energies and levels are from single points in our DFT code with r²SCAN, at the same k-point, on the structures that VASP relaxed: the perfect cell's and the defect's at a charge of +2. The elements' energies are our DFT code's too, as the chemical potentials are. The structures, the spins, the orbitals that decide which states count and the band masses are VASP's. So are r²SCAN's own gap and band edges above.", "The level (+2/+1) is shallow: no deeper state of its electron was found by a search that began in PBEsol, and a hydrogen-like model with a calculated band mass of 0.37 free-electron masses binds it by roughly 0.07 eV. The level (+1/0) is shallow: no deeper state of its electron was found by a search that began in PBEsol, and a hydrogen-like model with a calculated band mass of 0.37 free-electron masses binds it by roughly 0.017 eV.", "At a charge of +2, it has 6 O at 2.54 to 2.96 Å and 4 Ba at 2.99 Å.", "From its element at 0 K, whatever else that would form, it costs 2.74 eV less.", "No run was made at a negative charge, since the search stops where PBEsol shows no level of the defect's own for more electrons, so such a state isn't ruled out.", "O₂ is taken as no richer than at 1000 K and 1 bar, and all else is at 0 K. With the Fermi level less than 0.28 eV above the valence-band top its energy is below zero, so it would form until it had pushed the Fermi level back."]}, "run_times": {"this_property": ["Our DFT code, r²SCAN single point, 3 runs: from 6 s (12 atoms, 64 k-points) to 57 s (109 atoms, 1 k-point, charged cell) on 4 vCPUs (Intel Xeon), summing to 90 s.", "Our DFT code, HSE06 single point with band energies (12 atoms, 64 k-points, bands at 1 k-point): 16 min on 16 vCPUs (Intel Xeon).", "Our DFT code, r²SCAN single point with band energies (12 atoms, 147 k-points, bands at 4 k-points): 6 s on 4 vCPUs (AMD EPYC).", "Our DFT code, r²SCAN DFPT Γ-point phonons, permittivity and Born charges with their ground state (12 atoms, 100 k-points, further k-points of its own for the field's response): 27 s on 16 vCPUs (AMD EPYC).", "pydefect, finite-size charge corrections, 6 runs: 2 to 3 s each on 4 vCPUs, summing to 14 s.", "Its runs, timed or not, include those on the perfect crystal, and any on an element, but not those behind its hull of competing phases."]}}